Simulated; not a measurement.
{"formula": "Fe5CoAl6", "space_group": "P2/m", "property": "surface energy and work function", "of": {"face": "(0 1 1)", "terminations": ["Al, with Fe at 0.33 Å, Al at 0.69 Å and Co at 1.02 Å beneath it as cut", "Fe, with Al at 0.35 Å and Fe at 0.65 Å beneath it as cut"]}, "method": {"name": "r²SCAN on a slab", "program": "dft", "known_error": "In our r²SCAN tests on four faces of Fe and Ni, work functions were 0.25 to 1.0 eV too low, and Fe's mean surface energy matched measurement; other magnets' are untested."}, "notes": ["The slab was started in the crystal's magnetic order, and no other was tried at the face.", "The surface stress is rough: in our test on one face of a metal, it went from 0.8 to 1.9 N/m with the mesh and the thickness.", "The moments are sizes, for each element's outermost atoms, however deep those lie. Each is within a sphere whose radius is about 0.4 of its atom's shortest bond, so a change in that bond at the face changes the value by that alone.", "The cut breaks 37.5 Fe–Al (2.49 to 2.58 Å), 11.5 Fe–Fe (2.81 to 3.00 Å), 8.6 Al–Al (2.73 to 2.92 Å), 2.9 Co–Al (2.47 Å) and 2.9 Fe–Co (2.87 Å) bonds per nm², for the two new faces together.", "The slab's two sides differ, so its energy and stress are their means, and any pair of numbers is in the order of the terminations.", "The slab is bare and stoichiometric. A learned potential (PET-OMat) chose its cut and starting positions, from which r²SCAN relaxed it, with its middle held. A reconstruction may have been missed, and no other thickness was tried.", "The remaining notes are on the crystal's structure and ground state.", "r²SCAN puts the magnetic metals Cr, Fe and Co too low in energy beside many of their compounds, so one that has been made can seem unstable, most of all where that element is among its competing phases.", "r²SCAN can give a metal moments that are too large, or that the real one lacks, and can choose the wrong order."], "caution": "The crystal's structure or ground state is in some doubt; see the notes after the results.", "values": {"mean_surface_energy_J_per_m2": 2.21, "work_function_eV": [4.14, 4.02], "mean_tensile_surface_stress_averaged_over_directions_N_per_m": 1.4, "outer_atoms_move_out_from_slab_middle_A": [{"Al": -0.11}, {"Fe": 0.0}], "moment_within_spheres_of_topmost_atoms_μB": [{"Fe": 2.88}, {"Fe": 2.87}], "their_moment_within_spheres_in_the_crystal_μB": [{"Fe": 2.22}, {"Fe": 2.13}]}, "structure": {"cell": {"a": 4.063, "b": 5.989, "c": 6.256, "beta": 103.55}, "sites": [["Fe", "1a", 0, 0, 0], ["Fe", "2m", 0.3486, 0, 0.6621], ["Fe", "2n", 0.3534, 0.5, 0.6525], ["Co", "1b", 0, 0.5, 0], ["Al", "2j", 0.5, 0.2604, 0], ["Al", "4o", 0.146, 0.253, 0.3243]], "relaxed_in": "r²SCAN", "starting_structure": "a calculated one from the Alexandria database", "slab": {"atoms": 72, "thickness_A": 12.8, "surface_cell": {"a": 8.13, "b": 8.92, "gamma": 106.9}}}, "ground_state": {"method": "r²SCAN", "program": "dft", "energy_above_hull_meV_per_atom": 48, "magnetic_order": "antiferromagnetic", "kind_of_order_is_decided_in_this_method": false}, "notes_on_the_results": {"notes": ["Another cut of this face gives 2.22 J/m², as the mean of its two sides.", "Another cut of this face gives 2.27 J/m².", "The remaining notes are on the crystal's structure and ground state.", "The crystal's relaxation began in space group Cmmm with 12 atoms in the primitive cell, and didn't keep that symmetry.", "Another structure of this formula, one from Alexandria in space group Cmmm, lies 22 meV per atom below the crystal.", "The magnetic order is undecided, since a last start reached a state below the one that is given, and no other orders were tried there.", "Relaxed from the opposed order's symmetrised structure and larger moments, the crystal reaches a state with parallel spins that lies 3.0 meV per Fe below the state that is given."]}, "run_times": {"this_property": ["The learned potential PET-OMat, first guess at the structure, which DFT may not use (24 atoms): 9 s on 4 vCPUs (AMD EPYC).", "The learned potential PET-OMat, screening and relaxations of candidate slabs, 4 runs: from 68 s (at most 96 atoms, 1 face) to 6.3 min (at most 96 atoms, 11 faces) on 16 vCPUs (AMD EPYC), summing to 11 min.", "r²SCAN relaxation in a fixed cell, 5 runs (spin-polarised, cell with vacuum): from 1.9 min (48 atoms, 30 k-points, 7 steps) to 12 min (72 atoms, 25 k-points, 7 steps) on 16 vCPUs (AMD EPYC), summing to 33 min.", "r²SCAN single point, 8 runs (spin-polarised): from 57 s (24 atoms, 693 k-points) to 7.6 min (72 atoms, 49 k-points, cell with vacuum) on 16 vCPUs (AMD EPYC), summing to 28 min.", "Together these used 19 vCPU-hours.", "These runs were for 5 cuts of its faces together."]}}